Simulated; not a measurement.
{"formula": "KMnAs", "space_group": "P4/nmm", "property": "orbital make-up of the electronic states", "method": {"name": "r²SCAN+rVV10, with Löwdin's projections of the states", "program": "our DFT code", "known_error": "In our tests on 61 crystals, our DFT code and VASP agreed within 0.05 eV on a centre and 1 point on a share nine times in ten, but another choice of orbitals often changes a share by 10 to 60% of itself, and typically moves a centre by 0.1 eV, or by 0.3 for an early metal's d and 0.7 for a metal's p."}, "notes": ["Our DFT code projects the states on free atoms' orbitals, made orthogonal by Löwdin's method, and our own script averages over energy, so counts and shares are approximate.", "A shell's centre is the mean energy of the middle 80% of its filled states, over all its element's atoms, and its marks are the means around their 10% and 90% points. Its count includes its share of the bonds, so a formally empty shell has one too.", "Energies are from the valence-band top, and states are counted down to −12 eV, or −17 for K 3p, As 4s and As 4p. A shell may have gaps between its marks, so its centre is a mean and needn't be a level. Weight in a distant band can pull a mark far out, and the centre too.", "The shares of the highest filled and the lowest empty state are means over any states that are degenerate with them. Those within 0.3 eV can differ, since a flatter band nearby can outweigh that state.", "The rest of the states lies in shells that aren't named, such as most elements' outer s, or in no orbital, as between the atoms. Most metals' empty p shells aren't projected on, so their neighbours' counts and shares take in part of that weight.", "The remaining notes are on the crystal's structure and ground state.", "Without a U, the gap in r²SCAN+rVV10 of a compound with moments on an open d shell can be several times too narrow.", "r²SCAN+rVV10 can choose the wrong magnetic order, or give one to a crystal that really has none."], "structure": {"origin_choice": 2, "cell": {"a": 4.328, "c": 7.751}, "sites": [["K", "2c", 0.25, 0.25, 0.3547], ["Mn", "2a", 0.75, 0.25, 0], ["As", "2c", 0.25, 0.25, 0.8152]], "relaxed_in": "r²SCAN+rVV10", "starting_structure": "a calculated one from the Materials Project"}, "values": {"filled_shells": {"K 3p": {"electrons_per_atom": 6.0, "centre_eV": -14.84, "lower_mark_eV": -15.0, "upper_mark_eV": -14.7}, "Mn 3d": {"electrons_per_atom": 5.5, "centre_eV": -2.95, "lower_mark_eV": -4.0, "upper_mark_eV": -1.0}, "As 4s": {"electrons_per_atom": 1.7, "centre_eV": -10.44, "lower_mark_eV": -10.9, "upper_mark_eV": -7.9}, "As 4p": {"electrons_per_atom": 4.6, "centre_eV": -2.28, "lower_mark_eV": -4.1, "upper_mark_eV": -0.6}}, "shares_within_0.3_eV_of_the_valence_band_top_percent": {"As 4p": 56, "Mn 3d": 37, "the rest": 6}, "shares_within_0.3_eV_of_the_conduction_band_bottom_percent": {"Mn 3d": 72, "As 4p": 3, "As 4s": 1, "the rest": 25}, "shares_of_the_highest_filled_state_percent": {"As 4p": 56, "Mn 3d": 40, "the rest": 4}, "shares_of_the_lowest_empty_state_percent": {"Mn 3d": 72, "As 4p": 1, "the rest": 28}}, "ground_state": {"method": "r²SCAN+rVV10", "program": "our DFT code", "energy_above_hull_meV_per_atom": 0, "magnetic_order": "antiferromagnetic"}, "notes_on_the_results": {"notes": ["The highest energy at which K 3p holds most of the states is −14.71 eV, and the next band begins 3.40 eV above that."]}, "run_times": {"this_property": ["Our DFT code, r²SCAN+rVV10 single point with density of states (12 atoms, 108 k-points, 676-point k-mesh for the density of states, spin-polarised): 22 s on 16 vCPUs (AMD EPYC)."]}}